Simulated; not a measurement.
{"material": "amorphous Hf₈₀Si₂₀ oxynitride with 48% N", "family": "amorphous high-κ oxides", "design": {"base": "Hf", "second": "Si", "second_percent": 20, "third": null, "third_percent": 0, "fourth": null, "fourth_percent": 0, "nitrogen": 48}, "nominal_atomic_percent": {"Hf": 30.62, "N": 29.63, "O": 32.1, "Si": 7.65}, "method": "One cell of this glass, which learned potentials quenched from the melt and DFT then relaxed. One cell's values scatter about the glass's. Springs kept the hot anions from pairing. So fast a quench leaves more disorder than a real glass has, and the composition may really crystallise or unmix. VASP then calculated the cells in r²SCAN+rVV10 at one k-point, without spin. A cell counts as relaxed if no force is over 0.15 eV/Å. A learned potential proposes how the ions follow a strain or a field, and directions in which it slides are pinned. That can leave one cell's modulus a fifth too high. The moduli are Voigt's averages, an upper bound. Neighbours are counted within 1.32 times the cation's usual distance to its three nearest anions, and their means are over the cations. The mean bond length averages each kind of bond's median. The formation energy is from the elements' crystals and molecules, whose runs had their own cutoff and k-meshes, with no correction. The electrons' responses are plain r²SCAN's. The spectrum is of independent electrons on a finer mesh, with the empty bands raised by HSE06's shift. Tauc's line is fitted where α is 30,000 to 200,000 per cm, and no gap is given where it ends well below the cells' lowest transitions. The index is at 633 nm, from ε∞ in a finite field, with that spectrum's dispersion.", "check_against_measurements": {"summary": "Against measurements on dense films and bulk glasses of oxides and oxynitrides, this method's mean error, and its root-mean-square error in a change, were: density 1% low and 5% (45 cases); Young's modulus 18% low and 21% (29 cases); index 1% high and 3% (34 cases); dielectric constant κ 3% low and 37% (76 cases); Tauc gap 13% low and 23% (31 cases, and 1 with no value). Over amorphous materials of all sorts, they were 1% high and 2% for 50 bond lengths, and 1% high and 13% for 53 coordination numbers. No formation energy or thermal conductivity was compared.", "properties": {"density": {"bar": "met", "least_change_taken_as_resolved": "12%"}, "Young's modulus": {"bar": "missed, with an error in a change of 21% (23% among films), against a bar of 11% and 64% for predicting no change", "least_change_taken_as_resolved": "26%"}, "refractive index": {"bar": "missed, with an error in a change of 4.1% among films, against a bar of 3.5% and 19% for predicting no change", "least_change_taken_as_resolved": "7%"}, "dielectric constant κ": {"bar": "missed, with an error in a change of 37% (45% among films), against a bar of 15% and 90% for predicting no change", "least_change_taken_as_resolved": "57%"}, "Tauc gap": {"bar": "missed, with an error in a change of 23%, against a bar of 9% and 39% for predicting no change", "least_change_taken_as_resolved": "26%"}, "mean bond length": {"bar": "missed, with an error in a change of 2.7% among films, against a bar of 2% and 22% for predicting no change", "least_change_taken_as_resolved": "4%"}, "mean coordination number": {"bar": "missed, with an error in a change of 13% (15% among films), against a bar of 10% and 69% for predicting no change", "least_change_taken_as_resolved": "17%"}}}, "atoms_in_the_cell": {"Hf": 31, "N": 30, "O": 33, "Si": 8}, "density_g_per_cm3": 8.69, "youngs_modulus_gpa": 153.624, "mean_coordination": 5.538, "mean_bond_length_angstrom": 2.075, "formation_energy_ev_per_atom": -2.563, "bulk_modulus_gpa": 137.877, "shear_modulus_gpa": 58.443, "failures": [], "structure_from_the_learned_potential": {"cubic_cell_side_angstrom": 10.865, "positions_angstrom": {"Hf": [[8.058, 10.189, 7.014], [8.856, 5.936, 8.23], [10.631, 10.754, 8.805], [2.662, 1.23, 10.181], [3.008, 2.651, 4.764], [0.091, 3.475, 9.642], [2.098, 0.255, 3.0], [1.154, 4.792, 6.172], [8.747, 2.653, 6.773], [5.353, 2.043, 7.23], [4.383, 5.642, 4.269], [8.368, 5.183, 4.424], [10.841, 3.855, 2.967], [6.164, 2.737, 4.315], [7.733, 1.601, 9.537], [2.726, 10.268, 7.05], [8.885, 0.988, 3.953], [5.838, 6.17, 10.629], [5.179, 9.925, 9.296], [2.172, 7.004, 2.341], [7.326, 7.359, 2.387], [2.536, 3.801, 1.435], [10.635, 1.245, 0.844], [10.157, 6.263, 0.916], [6.023, 10.401, 4.563], [5.952, 5.116, 7.326], [8.008, 3.419, 1.223], [5.188, 1.28, 1.655], [7.973, 8.772, 10.12], [1.71, 9.075, 10.859], [4.824, 8.965, 1.366]], "N": [[9.139, 2.814, 10.541], [8.303, 10.032, 4.846], [7.999, 7.152, 4.334], [9.16, 1.011, 8.081], [10.118, 1.549, 5.456], [6.935, 5.827, 8.92], [7.08, 10.503, 9.034], [0.575, 1.469, 9.753], [9.035, 4.979, 2.34], [6.988, 2.829, 8.132], [1.781, 2.528, 3.072], [6.336, 9.276, 6.414], [2.127, 0.619, 5.11], [1.568, 2.866, 6.382], [0.326, 8.11, 1.333], [10.509, 5.691, 9.771], [1.673, 0.208, 0.92], [1.734, 8.637, 6.222], [10.798, 6.66, 7.175], [3.113, 8.05, 0.889], [9.69, 10.13, 0.04], [8.338, 7.262, 0.607], [5.082, 6.617, 6.212], [5.918, 8.398, 10.464], [2.758, 4.73, 4.997], [6.79, 1.077, 3.269], [2.252, 3.55, 10.001], [0.935, 5.384, 2.011], [3.294, 7.277, 4.018], [4.547, 10.725, 0.172]], "O": [[2.194, 10.236, 9.173], [4.036, 9.322, 5.411], [4.779, 1.281, 5.332], [4.02, 5.689, 9.968], [4.115, 10.744, 2.833], [4.332, 3.897, 8.144], [4.551, 2.823, 3.126], [3.755, 2.317, 0.728], [10.017, 3.915, 7.81], [0.995, 0.43, 7.299], [10.459, 4.707, 4.809], [10.473, 10.758, 2.576], [1.818, 9.182, 3.481], [9.466, 2.238, 2.393], [6.8, 1.808, 0.557], [8.527, 7.959, 8.454], [3.533, 5.33, 2.262], [6.416, 4.795, 3.828], [4.088, 0.812, 8.256], [10.091, 9.397, 7.167], [10.385, 8.164, 4.879], [8.953, 8.818, 2.644], [4.139, 8.8, 7.852], [1.194, 7.888, 9.318], [5.542, 6.922, 1.74], [8.179, 3.024, 4.72], [5.277, 3.642, 5.914], [2.015, 5.465, 8.18], [6.572, 4.584, 0.67], [7.105, 1.088, 6.176], [6.225, 9.079, 2.939], [0.498, 3.179, 0.928], [7.954, 5.023, 6.523]], "Si": [[0.755, 6.504, 8.693], [0.096, 8.211, 6.41], [0.839, 1.397, 5.972], [2.626, 8.579, 4.774], [10.11, 9.394, 1.614], [3.203, 4.593, 9.106], [5.018, 8.265, 6.521], [8.914, 8.56, 4.325]]}}, "structure_relaxed_by_dft": {"cubic_cell_side_angstrom": 10.862, "positions_angstrom": {"Hf": [[8.04, 10.29, 6.922], [8.859, 5.892, 8.388], [10.591, 10.721, 8.824], [2.675, 1.248, 10.14], [3.004, 2.603, 4.739], [0.102, 3.43, 9.628], [2.037, 0.23, 3.023], [1.237, 4.81, 6.172], [8.731, 2.647, 6.794], [5.32, 2.134, 7.222], [4.414, 5.616, 4.244], [8.507, 5.222, 4.646], [10.856, 3.862, 2.96], [6.209, 2.826, 4.269], [7.698, 1.582, 9.56], [2.689, 10.271, 7.059], [8.86, 0.952, 3.943], [5.776, 6.201, 10.596], [5.218, 9.915, 9.248], [2.192, 7.038, 2.372], [7.454, 6.465, 2.225], [2.57, 3.811, 1.46], [10.672, 1.234, 0.867], [10.273, 6.273, 0.881], [5.929, 10.465, 4.552], [5.939, 5.19, 7.317], [8.035, 3.334, 1.288], [5.149, 1.286, 1.646], [7.998, 8.712, 10.135], [1.785, 9.091, 10.861], [4.963, 8.915, 1.36]], "N": [[9.14, 2.785, 10.58], [8.207, 9.994, 4.755], [7.861, 7.066, 4.207], [9.149, 1.024, 8.089], [10.062, 1.488, 5.481], [6.894, 5.746, 8.98], [7.139, 10.467, 9.033], [0.573, 1.425, 9.773], [9.1, 4.987, 2.361], [6.974, 2.81, 8.155], [1.761, 2.508, 3.049], [6.251, 9.41, 6.45], [2.092, 0.609, 5.138], [1.5, 2.872, 6.368], [0.38, 8.113, 1.322], [10.61, 5.654, 9.768], [1.702, 0.213, 0.927], [1.63, 8.659, 6.229], [10.767, 6.657, 7.175], [3.171, 8.097, 0.951], [9.704, 10.101, 0.037], [8.409, 7.094, 0.475], [5.104, 6.671, 6.191], [5.931, 8.342, 10.371], [2.848, 4.652, 5.023], [6.808, 1.186, 3.197], [2.251, 3.482, 9.933], [0.992, 5.371, 2.011], [3.196, 7.183, 4.134], [4.625, 10.717, 0.175]], "O": [[2.211, 10.241, 9.166], [3.963, 9.327, 5.418], [4.778, 1.402, 5.324], [3.984, 5.623, 9.978], [4.018, 0.113, 2.928], [4.304, 3.905, 8.064], [4.527, 2.995, 3.153], [3.764, 2.341, 0.705], [9.959, 3.905, 7.857], [0.964, 0.427, 7.33], [10.54, 4.768, 4.813], [10.417, 10.714, 2.584], [1.814, 9.127, 3.49], [9.499, 2.234, 2.407], [6.711, 1.961, 0.5], [8.553, 7.878, 8.493], [3.563, 5.388, 2.257], [6.555, 4.847, 3.701], [4.087, 0.851, 8.248], [10.0, 9.412, 7.146], [10.201, 8.111, 4.871], [8.891, 8.69, 2.523], [4.096, 8.794, 7.857], [1.219, 7.889, 9.323], [5.619, 6.982, 1.714], [8.223, 3.116, 4.743], [5.439, 3.755, 5.898], [2.047, 5.48, 8.142], [6.757, 4.827, 0.903], [7.144, 1.176, 6.089], [5.96, 9.235, 3.056], [0.535, 3.186, 0.919], [7.962, 5.093, 6.618]], "Si": [[0.774, 6.517, 8.661], [10.85, 8.205, 6.377], [0.796, 1.377, 5.989], [2.564, 8.535, 4.821], [10.083, 9.346, 1.605], [3.178, 4.555, 9.067], [4.992, 8.321, 6.514], [8.739, 8.493, 4.18]]}}, "run_times": ["melt and quench on the learned potential PET-MAD-S 1.6 (with VASP's single points, to correct its pressure), 6 runs (99 to 102 atoms): 3,914 to 8,145 s each on 4 vCPUs (AMD EPYC, Intel Xeon).", "r²SCAN+rVV10 relaxation in VASP, 6 runs (99 to 102 atoms): 316 to 961 s each on 16 vCPUs (AMD EPYC, Intel Xeon).", "r²SCAN response to a field in VASP, 4 runs (99 to 102 atoms): 1,296 to 3,538 s each on 16 vCPUs (AMD EPYC).", "r²SCAN+rVV10 force constants in VASP, 4 runs (99 to 102 atoms): 484 to 771 s each on 16 vCPUs (AMD EPYC, Intel Xeon).", "r²SCAN+rVV10 elastic constants in VASP, 6 runs (99 to 102 atoms): 747 to 1,681 s each on 16 vCPUs (AMD EPYC, Intel Xeon).", "HSE06 levels in VASP, 4 runs (99 to 102 atoms): 194 to 313 s each on 16 vCPUs (AMD EPYC).", "r²SCAN optical spectrum in VASP, 4 runs (99 to 102 atoms): 438 to 813 s each on 16 vCPUs (AMD EPYC, Intel Xeon)."]}